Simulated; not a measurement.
{"formula": "Ni4Pd2Pt", "space_group": "Cmmm", "property": "band gap", "method": {"name": "HSE06, without phonons or spin–orbit coupling", "program": "dft", "known_error": "In our tests HSE06 gave no result for about one crystal in 500."}, "notes": ["The remaining notes are on the crystal's structure and ground state.", "r²SCAN can give a metal moments that are too large, or that the real one lacks, and can choose the wrong order."], "caution": "The crystal's structure or ground state is in some doubt; see the notes after the results.", "values": {"band_gap_eV": null}, "structure": {"cell": {"a": 2.669, "b": 25.282, "c": 2.661}, "sites": [["Ni", "4i", 0, 0.0725, 0], ["Ni", "4j", 0, 0.3675, 0.5], ["Pd", "4i", 0, 0.2031, 0], ["Pt", "2c", 0.5, 0, 0.5]], "relaxed_in": "r²SCAN", "starting_structure": "a calculated one from the Alexandria database"}, "ground_state": {"method": "r²SCAN", "program": "dft", "energy_above_hull_meV_per_atom": 81, "band_gap_eV": 0.0, "band_gap_with_spin_orbit_eV": 0.0, "magnetic_order": "ferromagnetic", "kind_of_order_is_decided_in_this_method": false}, "notes_on_the_results": {"notes": ["HSE06 gave no result. The run of HSE06 didn't finish.", "The remaining notes are on the crystal's structure and ground state.", "The magnetic order is undecided, since the lowest states are too close to rank with confidence."]}, "run_times": {"this_property": ["HSE06 single point with band energies, unfinished (7 atoms, 180 k-points, bands at 8 k-points, spin-polarised): 5.0 h on 16 vCPUs (AMD EPYC).", "HSE06 single point, unfinished (7 atoms, 180 k-points, spin-polarised): 5.0 h on 16 vCPUs (AMD EPYC).", "Together these used 160 vCPU-hours."]}}